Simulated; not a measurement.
{"formula": "SrMgAu11", "space_group": "C2/m", "property": "plasma frequency and Fermi velocity", "method": {"name": "r²SCAN", "program": "The DFT code and BoltzTraP2 26.3.1", "known_error": "In our tests on 28 metals, its plasma frequencies missed the measured ones by 13% in the median and were mostly too high, most of all in the magnets Fe and FeSn, at 1.7 and 2.6 times the measured."}, "notes": ["BoltzTraP2 interpolated the bands from 5392 irreducible k-points. The sums over the Fermi surface are at 300 K, without spin–orbit coupling. The plasma frequency is Drude's, unscreened. All electrons are taken to have one mean free path λ, which isn't calculated. Correlations that make electrons heavier are left out."], "structure": {"cell": {"a": 5.595, "b": 13.181, "c": 7.357, "beta": 112.51}, "sites": [["Sr", "2a", 0, 0, 0], ["Mg", "2c", 0, 0, 0.5], ["Au", "2d", 0, 0.5, 0.5], ["Au", "4e", 0.25, 0.25, 0], ["Au", "8j", 0.1181, 0.3921, 0.2218], ["Au", "8j", 0.1644, 0.1721, 0.3503]], "relaxed_in": "r²SCAN", "starting_structure": "a calculated one from the Alexandria database"}, "values": {"plasma_frequency_eV": 5.16, "rms_fermi_velocity_1e5_m_per_s": 9.17, "resistivity_times_mean_free_path_1e-16_ohm_m2": 17.7, "lowest_plasma_frequency_eV": 4.68, "highest_plasma_frequency_eV": 5.81, "resistivity_times_mean_free_path_along_best_axis_1e-16_ohm_m2": 14.6, "resistivity_times_mean_free_path_along_worst_axis_1e-16_ohm_m2": 20.2}, "ground_state": {"method": "r²SCAN", "program": "dft", "energy_above_hull_meV_per_atom": 34, "magnetic_order": "none"}, "notes_on_the_results": {"notes": ["The plasma frequency is 5.81 eV at 13° from [101], 4.91 along b and 4.68 at 4° from [10−1], with a root mean square of 5.16. On their own k-mesh, these sums have 0.23 states per eV and atom at the Fermi level.", "The resistivity times λ is 14.6 × 10⁻¹⁶ Ω m² at 16° from [101], 19.3 along b and 20.2 along [10−1], with a harmonic mean of 17.7."]}, "run_times": {"this_property": ["r²SCAN single point with band energies, 17 runs (13 atoms, 240 k-points): from 14 s (bands at 114 k-points) to 1.7 min (bands at 320 k-points) on 16 vCPUs, summing to 13 min.", "BoltzTraP2, band interpolation and Boltzmann transport, 4 runs (13 atoms, 5 bands): from 11 s (114 irreducible k-points) to 30 s (1,845 irreducible k-points) on 4 vCPUs (AMD EPYC), summing to 67 s.", "BoltzTraP2, band interpolation and Boltzmann transport (13 atoms, 5 bands, 5,392 irreducible k-points): 91 s on 32 vCPUs (AMD EPYC).", "Together these used 4.3 vCPU-hours."]}}